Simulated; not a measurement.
{"material": "amorphous Sn₄₇Zr₂₄Al₁₇In₁₂ oxide", "family": "amorphous oxide semiconductors", "design": {"base": "Sn", "second": "In", "second_percent": 12, "third": "Al", "third_percent": 17, "fourth": "Zr", "fourth_percent": 24}, "nominal_atomic_percent": {"Al": 5.95, "In": 4.2, "O": 64.97, "Sn": 16.46, "Zr": 8.41}, "method": "One cell of this glass, which learned potentials quenched from the melt and DFT then relaxed. One cell's values scatter about the glass's. Springs kept the hot anions from pairing. So fast a quench leaves more disorder than a real glass has, and the composition may really crystallise or unmix. VASP then calculated the cells in r²SCAN+rVV10 at one k-point, without spin. A cell counts as relaxed if no force is over 0.15 eV/Å. A learned potential proposes how the ions follow a strain or a field, and directions in which it slides are pinned. That can leave one cell's modulus a fifth too high. The moduli are Voigt's averages, an upper bound. Neighbours are counted within 1.32 times the cation's usual distance to its three nearest anions, and their means are over the cations. The mean bond length averages each kind of bond's median. The formation energy is from the elements' crystals and molecules, whose runs had their own cutoff and k-meshes, with no correction. The electrons' responses are plain r²SCAN's. The spectrum is of independent electrons on a finer mesh, with the empty bands raised by HSE06's shift. Tauc's line is fitted where α is 30,000 to 200,000 per cm, and no gap is given where it ends well below the cells' lowest transitions. The index is at 633 nm, from ε∞ in a finite field, with that spectrum's dispersion.", "check_against_measurements": {"summary": "Against measurements on dense films and bulk glasses of oxides and oxynitrides, this method's mean error, and its root-mean-square error in a change, were: density 1% low and 5% (45 cases); Young's modulus 18% low and 21% (29 cases); index 1% high and 3% (34 cases); dielectric constant κ 3% low and 37% (76 cases); Tauc gap 13% low and 23% (31 cases, and 1 with no value). Over amorphous materials of all sorts, they were 1% high and 2% for 50 bond lengths, and 1% high and 13% for 53 coordination numbers. No formation energy or thermal conductivity was compared.", "properties": {"density": {"bar": "met", "least_change_taken_as_resolved": "12%"}, "Young's modulus": {"bar": "missed, with an error in a change of 21% (23% among films), against a bar of 11% and 64% for predicting no change", "least_change_taken_as_resolved": "26%"}, "refractive index": {"bar": "missed, with an error in a change of 4.1% among films, against a bar of 3.5% and 19% for predicting no change", "least_change_taken_as_resolved": "7%"}, "dielectric constant κ": {"bar": "missed, with an error in a change of 37% (45% among films), against a bar of 15% and 90% for predicting no change", "least_change_taken_as_resolved": "57%"}, "mean bond length": {"bar": "missed, with an error in a change of 2.7% among films, against a bar of 2% and 22% for predicting no change", "least_change_taken_as_resolved": "4%"}, "mean coordination number": {"bar": "missed, with an error in a change of 13% (15% among films), against a bar of 10% and 69% for predicting no change", "least_change_taken_as_resolved": "17%"}}}, "atoms_in_the_cell": {"Al": 6, "In": 4, "O": 65, "Sn": 16, "Zr": 9}, "density_g_per_cm3": 5.838, "youngs_modulus_gpa": 117.149, "mean_coordination": 5.857, "mean_bond_length_angstrom": 2.069, "formation_energy_ev_per_atom": -2.477, "bulk_modulus_gpa": 128.57, "shear_modulus_gpa": 43.448, "failures": [], "structure_from_the_learned_potential": {"cubic_cell_side_angstrom": 10.758, "positions_angstrom": {"Al": [[0.58, 2.156, 3.495], [6.508, 0.377, 3.929], [9.753, 0.509, 4.873], [1.453, 2.674, 8.871], [10.699, 0.588, 7.482], [10.053, 10.67, 1.886]], "In": [[2.15, 10.201, 2.327], [5.141, 3.446, 9.348], [4.24, 5.779, 5.931], [5.441, 7.863, 2.972]], "O": [[3.436, 10.755, 3.78], [8.022, 3.576, 5.388], [7.148, 3.366, 2.381], [5.186, 1.851, 7.816], [4.303, 8.014, 10.517], [7.305, 10.43, 10.411], [2.074, 6.123, 1.121], [1.648, 2.117, 4.918], [6.382, 0.489, 2.196], [5.676, 9.716, 4.686], [7.285, 7.909, 3.875], [3.715, 3.447, 5.826], [9.53, 1.957, 3.657], [3.762, 0.374, 6.219], [7.312, 7.812, 9.341], [3.378, 8.428, 2.291], [1.623, 3.94, 7.688], [8.265, 5.162, 7.776], [8.107, 10.63, 4.596], [9.344, 1.312, 1.062], [1.793, 8.494, 4.374], [2.691, 5.31, 4.081], [5.736, 1.735, 4.742], [5.0, 10.114, 8.913], [8.862, 5.764, 4.115], [1.592, 1.694, 2.17], [0.115, 0.034, 3.463], [0.665, 10.085, 0.916], [4.281, 7.49, 4.685], [0.0, 5.147, 9.776], [0.317, 3.924, 3.809], [9.575, 8.057, 5.103], [7.37, 7.181, 6.518], [8.592, 6.727, 1.372], [4.909, 6.032, 2.076], [10.316, 2.513, 8.766], [10.048, 7.965, 10.511], [8.939, 9.322, 1.969], [4.217, 3.951, 0.7], [3.159, 5.896, 9.146], [2.136, 6.153, 6.464], [10.538, 7.099, 7.296], [2.519, 9.955, 9.395], [3.224, 2.354, 9.427], [7.325, 10.108, 7.197], [0.253, 7.109, 2.609], [9.857, 1.629, 6.31], [5.679, 4.734, 4.616], [5.536, 4.689, 7.403], [3.62, 0.307, 0.941], [1.499, 7.682, 9.117], [1.194, 2.814, 10.658], [3.961, 2.687, 2.854], [8.002, 2.957, 10.279], [10.731, 10.196, 6.109], [4.909, 7.288, 7.483], [10.412, 4.665, 6.241], [2.568, 8.918, 6.881], [6.291, 8.638, 1.273], [10.11, 10.417, 8.826], [9.836, 4.325, 1.521], [7.481, 2.29, 7.57], [5.748, 5.374, 9.952], [1.536, 1.198, 7.863], [5.68, 1.619, 10.474]], "Sn": [[9.949, 3.017, 10.731], [9.071, 6.187, 6.14], [2.255, 6.921, 3.037], [6.569, 6.32, 8.313], [8.968, 3.876, 3.505], [8.081, 8.437, 0.254], [7.402, 8.96, 5.609], [3.988, 5.992, 0.232], [9.101, 7.586, 3.14], [7.298, 1.74, 0.956], [5.283, 4.174, 2.744], [0.614, 9.34, 9.819], [1.227, 5.821, 8.298], [0.724, 8.368, 6.055], [3.661, 9.338, 5.209], [3.629, 1.783, 4.689]], "Zr": [[3.457, 0.643, 8.185], [6.146, 3.183, 6.131], [9.16, 3.308, 7.261], [3.492, 8.091, 8.686], [6.771, 0.58, 8.541], [5.201, 9.992, 0.259], [10.585, 6.168, 0.745], [3.006, 2.249, 0.89], [1.581, 4.199, 5.461]]}}, "structure_relaxed_by_dft": {"cubic_cell_side_angstrom": 10.761, "positions_angstrom": {"Al": [[0.581, 2.145, 3.5], [6.511, 0.376, 3.926], [9.758, 0.506, 4.872], [1.453, 2.669, 8.872], [10.696, 0.603, 7.483], [10.052, 10.682, 1.89]], "In": [[2.155, 10.206, 2.315], [5.133, 3.455, 9.345], [4.24, 5.787, 5.937], [5.442, 7.86, 2.973]], "O": [[3.426, 10.745, 3.785], [8.028, 3.574, 5.398], [7.144, 3.37, 2.387], [5.181, 1.859, 7.817], [4.302, 8.02, 10.526], [7.313, 10.434, 10.408], [2.076, 6.122, 1.114], [1.646, 2.112, 4.925], [6.381, 0.501, 2.191], [5.682, 9.725, 4.702], [7.286, 7.909, 3.874], [3.713, 3.448, 5.83], [9.528, 1.953, 3.648], [3.763, 0.367, 6.223], [7.313, 7.807, 9.349], [3.373, 8.422, 2.299], [1.624, 3.938, 7.694], [8.275, 5.17, 7.79], [8.11, 10.63, 4.595], [9.344, 1.314, 1.051], [1.794, 8.48, 4.382], [2.697, 5.305, 4.068], [5.733, 1.733, 4.739], [4.998, 10.119, 8.919], [8.869, 5.767, 4.125], [1.591, 1.701, 2.167], [0.124, 0.043, 3.466], [0.658, 10.094, 0.912], [4.297, 7.491, 4.698], [10.744, 5.131, 9.773], [0.312, 3.918, 3.824], [9.586, 8.06, 5.103], [7.375, 7.187, 6.524], [8.591, 6.728, 1.369], [4.916, 6.031, 2.08], [10.316, 2.488, 8.767], [10.05, 7.975, 10.516], [8.945, 9.328, 1.976], [4.22, 3.953, 0.698], [3.167, 5.893, 9.137], [2.128, 6.151, 6.452], [10.538, 7.107, 7.308], [2.513, 9.953, 9.399], [3.222, 2.347, 9.434], [7.338, 10.108, 7.199], [0.248, 7.097, 2.608], [9.859, 1.636, 6.3], [5.68, 4.738, 4.618], [5.547, 4.692, 7.403], [3.627, 0.308, 0.944], [1.502, 7.673, 9.133], [1.193, 2.81, 10.656], [3.96, 2.685, 2.857], [8.008, 2.988, 10.288], [10.733, 10.201, 6.115], [4.916, 7.296, 7.482], [10.423, 4.676, 6.257], [2.568, 8.911, 6.881], [6.295, 8.646, 1.279], [10.115, 10.417, 8.821], [9.834, 4.333, 1.528], [7.484, 2.297, 7.588], [5.75, 5.385, 9.952], [1.539, 1.201, 7.851], [5.693, 1.625, 10.464]], "Sn": [[9.953, 3.033, 10.732], [9.077, 6.194, 6.148], [2.245, 6.918, 3.033], [6.576, 6.324, 8.312], [8.972, 3.878, 3.512], [8.079, 8.442, 0.257], [7.409, 8.961, 5.608], [3.994, 5.996, 0.228], [9.101, 7.584, 3.14], [7.303, 1.753, 0.95], [5.28, 4.175, 2.751], [0.615, 9.341, 9.82], [1.229, 5.817, 8.297], [0.723, 8.372, 6.061], [3.662, 9.332, 5.208], [3.621, 1.773, 4.694]], "Zr": [[3.461, 0.643, 8.184], [6.138, 3.18, 6.131], [9.164, 3.311, 7.268], [3.496, 8.097, 8.693], [6.778, 0.581, 8.544], [5.207, 9.999, 0.261], [10.585, 6.171, 0.732], [3.009, 2.254, 0.892], [1.589, 4.202, 5.456]]}}, "run_times": ["melt and quench on the learned potential PET-MAD-S 1.6 (with VASP's single points, to correct its pressure), 6 runs (97 to 103 atoms): 3,442 to 7,509 s each on 16 vCPUs (AMD EPYC).", "r²SCAN+rVV10 relaxation in VASP, 6 runs (97 to 103 atoms): 413 to 1,153 s each on 16 vCPUs (AMD EPYC, Intel Xeon).", "r²SCAN response to a field in VASP, 4 runs (97 to 103 atoms): 1,999 to 2,816 s each on 16 vCPUs (AMD EPYC).", "r²SCAN+rVV10 force constants in VASP, 4 runs (97 to 103 atoms): 712 to 1,383 s each on 16 vCPUs (AMD EPYC).", "r²SCAN+rVV10 elastic constants in VASP, 6 runs (97 to 103 atoms): 1,151 to 2,461 s each on 16 vCPUs (AMD EPYC).", "HSE06 levels in VASP, 4 runs (97 to 103 atoms): 211 to 371 s each on 16 vCPUs (AMD EPYC).", "r²SCAN optical spectrum in VASP, 4 runs (97 to 103 atoms): 1,381 to 2,105 s each on 16 vCPUs (AMD EPYC, Intel Xeon)."]}